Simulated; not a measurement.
{"formula": "Hf2ON2", "space_group": "C2/c", "property": "refractive index and optical absorption", "method": {"name": "r²SCAN by independent particles, moved to HSE06's gap, without excitons, local fields, phonons or spin–orbit coupling", "program": "dft", "known_error": "In our tests on 54 crystals with direct gaps over 1.2 eV, it missed the refractive index measured below the gap by 3% on average, while Abbe numbers were about a quarter too high, and absorption near the edge was often only half the measured."}, "notes": ["The onsets share the error of HSE06's gap. In our tests on 150 semiconductors to which it gave 1 to 4 eV, HSE06 missed the measured gap by 0.3 eV on average, and was up to about 1 eV too narrow in ionic ones.", "Coordinates of k are in the reciprocal axes of the conventional cell.", "The remaining notes are on the crystal's structure and ground state.", "The gap in r²SCAN is typically 20 to 30% too narrow, by our tests."], "structure": {"cell": {"a": 9.471, "b": 5.442, "c": 14.57, "beta": 90.12}, "sites": [["Hf", "8f", 0.0016, 0.0052, 0.1427], ["Hf", "8f", 0.1761, 0.4987, 0.4759], ["Hf", "8f", 0.1772, 0.4952, 0.6902], ["O", "4e", 0, 0.6942, 0.25], ["O", "8f", 0.0109, 0.3484, 0.0821], ["N", "8f", 0.1478, 0.1492, 0.2485], ["N", "8f", 0.1613, 0.2031, 0.5821], ["N", "8f", 0.1867, 0.151, 0.9151]], "relaxed_in": "r²SCAN", "starting_structure": "a calculated one from the Materials Project"}, "values": {"refractive_index_at_long_wavelengths": 2.52, "electronic_permittivity": 6.37, "refractive_index_at_589_nm": 2.64, "refractive_index_at_589_nm_by_polarisation": {"along c": 2.55, "along a": 2.67, "along b": 2.69}, "birefringence_at_long_wavelengths": 0.119, "birefringence_at_589_nm": 0.139, "abbe_number": 17, "onset_of_direct_absorption_at_1_per_μm_eV": 3.53, "onset_above_band_gap_eV": 0.16, "onset_of_direct_absorption_at_10_per_μm_eV": 3.82, "direct_absorption_at_589_nm_per_μm": 0, "efficiency_of_an_ideal_solar_cell_0.5_μm_thick_by_direct_absorption_percent": 1.1}, "ground_state": {"method": "r²SCAN", "program": "dft", "energy_above_hull_meV_per_atom": 76, "magnetic_order": "none"}, "notes_on_the_results": {"notes": ["Every transition is moved up by 0.77 eV, which makes the least direct gap 3.52 eV, as in HSE06. The band gap in HSE06 is 3.37 eV, and without phonons nothing is absorbed between the two.", "The transition across r²SCAN's least direct gap, at a point near k = (0, 0.54, 0), is weak: its Kane energy 2|p|²/m is 0.35 eV, as a mean over polarisations. The first transition at that point whose mean Kane energy is 1 eV or more lies 1.09 eV higher.", "The polarisations' onsets lie close together: their spread, from where one reaches 1 per μm to where all do, is 0.06 eV.", "Up to 11 eV, the mean ε₂, smoothed by 0.1 eV, has a peak of 7.5 at 6.5 eV.", "The remaining notes are on the crystal's structure and ground state.", "The crystal lies 76 meV per atom above another structure of this formula, one from the Materials Project in space group P1."]}, "run_times": {"this_property": ["HSE06 single point with band energies (30 atoms, 30 k-points, bands at 7 k-points): 2.7 min on 16 vCPUs (Intel Xeon).", "r²SCAN single point with independent-particle optics (30 atoms, 50 k-points, 348 bands, k·p interpolation between the k-points): 1.8 min on 16 vCPUs (Intel Xeon).", "r²SCAN single point with independent-particle optics (30 atoms, 50 k-points, 1 k-point for the optics, 106 empty bands): 34 s on 16 vCPUs (Intel Xeon).", "Together these used 80 vCPU-minutes."]}}